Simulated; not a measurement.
{"formula": "Ba(IO3)2·H2O", "space_group": "C2/c", "property": "the elastic constants, and the bulk, shear and Young's moduli", "method": {"name": "small strains, starting from the crystal as relaxed in rev-vdW-DF2", "program": "VASP 6.6.1", "run_in": "rev-vdW-DF2", "as_run": ["VASP strained the relaxed crystal, in rev-vdW-DF2."], "in_general": "The cell is strained slightly along each independent direction, its atoms are relaxed, and the elastic constants are read from the stresses, in the ground state's own method and magnetic order. The moduli are Hill's means for a dense polycrystal at 0 K. They say how a perfect crystal gives at first, and nothing of when it yields or breaks. Our DFT code, VASP or ABINIT gives the forces and stresses, and our own scripts fit the constants to them. Outside our DFT code they also relax the atoms, and they correct VASP's stress for its cutoff."}, "notes": ["VASP strained the relaxed crystal, in rev-vdW-DF2."], "caution": "Some of these results are doubtful; see the notes after them.", "structure": {"cell": {"a": 13.188, "b": 7.947, "c": 9.05, "beta": 131.57}, "sites": [["Ba", "4e", 0, 0.1383, 0.25], ["H", "8f", 0.0337, 0.2684, 0.8647], ["I", "8f", 0.1854, 0.4623, 0.6941], ["O", "4e", 0, 0.8019, 0.25], ["O", "8f", 0.0834, 0.3424, 0.089], ["O", "8f", 0.146, 0.0533, 0.6342], ["O", "8f", 0.185, 0.4089, 0.497]], "relaxed_in": "rev-vdW-DF2", "starting_structure": "a measured one from the Crystallography Open Database"}, "values": {"bulk_modulus_in_GPa": null, "shear_modulus_in_GPa": null, "Young's_modulus_in_GPa": null}, "notes_on_the_results": {"notes": ["Stiffness: a strain of about 1% moves atoms by up to 0.38 Å, too far for the stresses to be taken as linear in it, so there are no reliable elastic constants. The crystal is very soft along that motion, or unstable. Atoms of the site O1 move furthest, one of them roughly along [101], under the strain ε₂ = −1%, ε₄ = +1.5% (x along a and y in the plane of a and b).", "A linear fit to the stresses all the same gives, in GPa, C₁₁ = 58.9, C₁₂ = 18.3, C₁₃ = 18.2, C₂₂ = 43.7, C₂₃ = 26.6, C₃₃ = 92.0, C₄₄ = 4.2, C₅₅ = 12.5, C₆₆ = −7.6, C₁₅ = 1.9, C₂₅ = −5.4, C₃₅ = 2.0, C₄₆ = 13.7 (atoms relaxed under strains of about 1%, x along a and y in the plane of a and b). By those the crystal would be mechanically unstable. These numbers may be far off, and don't count as results."]}, "run_times": {"this_calculation": ["The learned potential PET-OMat, finite-difference Hessian to precondition DFT's relaxation, 8 runs (24 atoms): 11 to 15 s each on 4 vCPUs (Intel Xeon), summing to 1.8 min.", "VASP, rev-vdW-DF2 relaxation in a fixed cell for the elastic constants, 8 runs (24 atoms, 60 k-points): from 4.4 min (3 steps) to 63 min (17 steps) on 32 vCPUs, summing to 3.2 h.", "Together these used 102 vCPU-hours."]}}